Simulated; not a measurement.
{"formula": "Cr3AsN", "space_group": "I4/mcm", "property": "vacancy", "of": {"defect": "As vacancy", "ends_as": "Cr on As's site beside a vacancy of Cr", "charge": 0}, "method": {"name": "r²SCAN supercell, relaxed in a fixed cell", "program": "dft", "known_error": "In 25 pure metals the vacancy's energy was 0.3 eV from the measured one on average and up to 1.1 eV off; no alloy or metallic compound was checked, and of magnetic compounds only two oxides, whose O vacancies were 0.3 and 0.9 eV too high."}, "notes": ["It is in a ferrimagnetic supercell of 60 atoms that repeats every 9.4 Å.", "In the compound the chemical potential of As is at most its element's, and wherever it is lower, the vacancy costs less by as much.", "The remaining notes are on the crystal's structure and ground state.", "A real form can lie above another if it is made at high pressure or temperature. DFT can also misrank two forms, as r²SCAN puts rutile above anatase, and hcp Co above bcc.", "r²SCAN can give a metal moments that are too large, or that the real one lacks, and can choose the wrong order.", "r²SCAN's large moments on Cr made several metals' volumes over 5% too large in our tests.", "r²SCAN puts the magnetic metals Cr, Fe and Co too low in energy beside many of their compounds, so this crystal's energy above the hull may be too high."], "caution": "The crystal's structure or ground state is in some doubt; see the notes after the results.", "structure": {"cell": {"a": 5.357, "c": 8.293}, "sites": [["Cr", "4a", 0, 0, 0.25], ["Cr", "8h", 0.1737, 0.6737, 0], ["As", "4b", 0, 0.5, 0.25], ["N", "4c", 0, 0, 0]], "relaxed_in": "r²SCAN", "starting_structure": "a measured one from the Crystallography Open Database"}, "values": {"formation_energy_with_its_atom_put_in_its_element_eV": 2.92, "the_same_with_no_atom_moved_eV": 3.28, "element_as": "black As (space group Cmce, not its usual form)", "change_of_net_moment_muB": 3.4}, "ground_state": {"method": "r²SCAN", "program": "dft", "energy_above_hull_meV_per_atom": 137, "magnetic_order": "ferrimagnetic", "kind_of_order_is_decided_in_this_method": false}, "notes_on_the_results": {"notes": ["Relaxing moves the nearest atoms: 8 Cr by between 2.56 Å inwards and 0.09 Å outwards. One Cr atom moves into the empty site and leaves its own, so the defect is an antisite beside a vacancy of Cr. The distances that shorten by 0.4 Å or more, to under 3.6 Å, are 2 Cr–Cr from 2.87 to 2.44 Å, 2 Cr–Cr from 4.27 to 2.48 Å, 2 Cr–Cr from 3.79 to 2.77 Å, 1 Cr–Cr from 5.36 to 2.86 Å, 2 Cr–Cr from 5.19 to 3.21 Å, 4 Cr–N from 4.32 to 3.41 Å and 2 more, which may include new bonds.", "A learned potential (PET-OMat) gave DFT its first guess. It also pushed the atoms around this vacancy to look for other minima, and the lowest that it reached in that way led DFT to the form that counts. Such a search can miss a still lower one. Also relaxed: the same site from the undistorted crystal, 0.17 eV higher (its largest move is Cr's 0.10 Å). That comparison is only on the relaxation's coarser k-points.", "The remaining notes are on the crystal's structure and ground state.", "Another structure of this formula, one built by analogy in space group Cmcm, lies 26 meV per atom below the crystal.", "The magnetic order is undecided, since the lowest states are too close to rank with confidence."]}, "run_times": {"this_property": ["The learned potential PET-OMat, relaxations of a supercell with a vacancy (59 atoms, 1 defect position): 28 s on 16 vCPUs (AMD EPYC).", "r²SCAN relaxation in a fixed cell, 3 runs (3×3×3 k-mesh, spin-polarised): from 2.5 min (60 atoms, 4 steps) to 3.7 min (59 atoms, 6 steps) on 16 vCPUs (AMD EPYC), summing to 9.1 min.", "r²SCAN single point, 3 runs (spin-polarised): from 76 s (10 atoms, 1,260 k-points) to 12 min (59 atoms, 210 k-points) on 16 vCPUs (AMD EPYC), summing to 15 min.", "r²SCAN single point (10 atoms, 162 k-points, spin-polarised): 22 s on 4 vCPUs (AMD EPYC).", "Together these used 6.6 vCPU-hours.", "Its runs, timed or not, include those on the perfect crystal, but not any shared ones behind its element's energy."]}}